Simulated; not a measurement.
{"formula": "CdC10N2H8Br2", "space_group": "Cmmm", "property": "electric field gradients and quadrupole couplings", "method": {"name": "r²SCAN+rVV10", "program": "dft", "known_error": "In our tests on 74 crystals, 83 quadrupole couplings of various elements lay typically 10% from the measured ones, and within 25% four times in five, though small ones can be far off."}, "notes": ["The gradients are for atoms at rest. Vzz is the tensor's principal value of largest size. A coupling is the size of eQVzz/h, for the isotope's tabulated quadrupole moment Q (Stone, IAEA, INDC(NDS)-0833, 2021). A site's number counts its element's sites in the structure's order.", "Our tests had no ²H, and no ¹⁴N in a molecule. Where water or a CH₃, NH₃ or NH₄ group turns, a measured coupling is an average, and can be far smaller.", "The remaining notes are on the crystal's structure and ground state.", "The gap in r²SCAN+rVV10 is typically 20 to 30% too narrow, by our tests."], "values": {"sites": {"N": {"Vzz_1e21_V_per_m2": -6.93, "asymmetry": 0.23, "isotope": "14N", "quadrupole_coupling_size_MHz": 3.42, "highest_NQR_line_MHz": 2.77}, "H1": {"Vzz_1e21_V_per_m2": 2.83, "asymmetry": 0.09, "isotope": "2H", "quadrupole_coupling_size_MHz": 0.195, "highest_NQR_line_MHz": 0.151}, "H2": {"Vzz_1e21_V_per_m2": 2.82, "asymmetry": 0.09, "isotope": "2H", "quadrupole_coupling_size_MHz": 0.195, "highest_NQR_line_MHz": 0.151}, "Cd": {"Vzz_1e21_V_per_m2": -9.04, "asymmetry": 0.17}, "C1": {"Vzz_1e21_V_per_m2": 3.35, "asymmetry": 0.36}, "C2": {"Vzz_1e21_V_per_m2": 3.01, "asymmetry": 0.11}, "C3": {"Vzz_1e21_V_per_m2": 3.05, "asymmetry": 0.77}, "Br": {"Vzz_1e21_V_per_m2": -13.8, "asymmetry": 0.2, "Vzz_axis": "along a", "isotope": "79Br", "quadrupole_coupling_size_MHz": 103, "highest_NQR_line_MHz": 51.7}}}, "structure": {"cell": {"a": 11.742, "b": 12.521, "c": 3.831}, "sites": [["N", "4g", 0.1985, 0, 0], ["H", "8p", 0.084, 0.3275, 0], ["H", "8p", 0.2064, 0.1639, 0], ["Cd", "2a", 0, 0, 0], ["C", "4g", 0.4371, 0, 0], ["C", "8p", 0.1252, 0.4048, 0], ["C", "8p", 0.2429, 0.4085, 0], ["Br", "4j", 0, 0.1617, 0.5]], "relaxed_in": "r²SCAN+rVV10", "starting_structure": "a measured one from the Crystallography Open Database"}, "ground_state": {"method": "r²SCAN+rVV10", "program": "dft", "energy_above_hull_meV_per_atom": 193, "magnetic_order": "none"}, "notes_on_the_results": {"notes": ["By Löwdin's projections, Br's p orbital along the axis of Vzz holds 1.96 electrons, and the two across it 1.87 each on average. These counts move charge from anions to cations, so they compare only between sites with like neighbours, and to about 0.03 electron. In our tests an imbalance of under 0.2 electron followed the gradient poorly."]}, "run_times": {"this_property": ["r²SCAN+rVV10 single point with electric field gradients (23 atoms, 150 k-points): 7 s on 16 vCPUs (AMD EPYC).", "r²SCAN+rVV10 single point (23 atoms, 150 k-points): 8 s on 16 vCPUs (AMD EPYC).", "Together these used 4.0 vCPU-minutes."]}}